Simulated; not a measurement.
{"material": "amorphous Fe₅₆B₃₅Ga₉", "nominal_atomic_percent": {"B": 35.0, "Fe": 56.0, "Ga": 9.0}, "how_its_cells_were_made": "The learned potential PET-OMat-S 1.0 cooled 4 melts of about 100 atoms (starting temperature 2500 to 2700 K) at 70 to 75 K/ps, with its pressure corrected to DFT's, to 45% of their starting temperature, and then to 300 K in a few ps. VASP, in r²SCAN at one k-point, with collinear spin from a ferromagnetic start, then relaxed each glass's atoms and volume at 0 K. So fast a quench leaves more disorder than a real glass has, and the composition may really crystallise or unmix.", "cell": "Number 2 of 4. One cell's values scatter about the glass's.", "atoms_in_the_cell": {"B": 35, "Fe": 56, "Ga": 9}, "structure": {"method": "A learned potential's quench, relaxed in r²SCAN by VASP.", "cubic_cell_side_angstrom": 9.925, "positions_angstrom": {"B": [[3.43, 3.07, 4.76], [7.26, 2.08, 6.31], [6.43, 6.34, 7.5], [5.45, 9.08, 8.51], [4.29, 7.68, 0.71], [2.96, 2.06, 7.07], [4.24, 0.95, 2.28], [7.11, 8.05, 7.82], [5.35, 5.97, 3.53], [0.36, 9.06, 6.34], [8.75, 9.46, 3.82], [2.32, 5.96, 1.88], [8.12, 1.07, 7.8], [9.39, 5.43, 0.0], [2.27, 1.48, 8.66], [5.7, 7.71, 3.72], [5.99, 0.88, 2.69], [9.86, 4.91, 8.45], [9.05, 9.45, 0.33], [8.91, 3.86, 3.07], [7.27, 8.43, 1.13], [5.87, 3.65, 0.05], [0.17, 8.1, 0.33], [4.84, 9.78, 5.81], [6.13, 5.32, 0.37], [6.12, 8.72, 5.17], [9.65, 7.85, 4.04], [1.43, 8.47, 7.64], [2.91, 8.7, 4.07], [5.01, 5.75, 6.55], [8.47, 5.21, 5.58], [8.55, 6.77, 4.9], [5.43, 0.88, 8.78], [3.17, 4.53, 8.76], [6.56, 2.94, 4.83]], "Fe": [[6.81, 4.32, 6.55], [5.88, 7.26, 9.37], [7.0, 0.79, 4.54], [5.17, 4.89, 8.42], [4.1, 2.59, 8.8], [3.85, 0.25, 7.59], [1.57, 3.36, 8.07], [1.64, 7.26, 3.48], [9.12, 9.01, 8.06], [4.74, 9.52, 3.82], [3.09, 0.88, 5.08], [5.72, 1.75, 0.82], [2.16, 7.67, 0.85], [8.02, 5.05, 1.54], [7.34, 2.59, 2.82], [8.5, 6.43, 7.3], [4.92, 2.38, 3.57], [0.17, 6.43, 1.61], [1.61, 5.11, 0.0], [0.13, 9.01, 2.16], [7.63, 4.8, 8.97], [3.44, 8.0, 8.73], [0.97, 9.56, 4.49], [5.67, 4.32, 2.16], [5.07, 4.43, 4.88], [7.19, 9.84, 9.46], [6.55, 6.66, 5.35], [0.36, 4.77, 6.5], [7.26, 4.94, 3.87], [0.53, 7.14, 5.95], [7.95, 7.5, 2.93], [2.4, 2.1, 3.14], [1.4, 0.63, 7.05], [1.38, 9.56, 9.49], [3.55, 4.1, 6.7], [2.66, 6.25, 7.38], [8.25, 8.6, 5.66], [5.05, 2.12, 6.23], [0.71, 6.91, 8.71], [6.06, 6.78, 1.77], [3.96, 5.66, 0.52], [4.0, 6.75, 4.99], [9.72, 5.5, 3.9], [5.06, 7.91, 6.9], [9.13, 0.9, 5.98], [3.87, 7.33, 2.65], [6.59, 0.1, 6.97], [3.47, 4.78, 3.14], [9.83, 1.36, 8.9], [8.63, 3.2, 5.03], [8.25, 7.28, 9.8], [2.49, 9.72, 2.36], [5.47, 9.19, 1.48], [7.84, 0.27, 2.03], [6.64, 2.48, 8.39], [2.73, 8.48, 6.08]], "Ga": [[1.17, 2.58, 5.49], [8.93, 3.13, 7.54], [2.06, 5.28, 5.0], [3.66, 3.14, 1.25], [9.65, 1.59, 3.38], [3.6, 0.37, 0.18], [8.2, 2.55, 0.53], [1.11, 1.7, 1.03], [1.1, 4.09, 2.34]]}}, "density": {"method": "The volume that VASP's r²SCAN gave after the learned potential's quench.", "known_error": "Against 31 measured amorphous metals it was 3% high on average, and its root-mean-square error in a change was 9%.", "g_per_cm3": 7.02}}